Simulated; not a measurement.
{"series": "Selective deposition: Zr(NMe₂)₄ [tetrakis(dimethylamido)zirconium], with no inhibitor, on two surfaces. The first is each member in turn, and the second is amorphous SiO₂ with 4.1 OH per nm²", "what_changes": "the first surface", "about": "These values are gathered from the members' own records, and the series may have further members that aren't given here. A pair of members is compared in the methods that have both. The methods disagree on it if two put it in opposite orders, each by more than any stated margin, and it's otherwise too close to tell if one is within that margin. Signs are counted likewise. A percentage is null where the mean size is within the margin. Agreement between methods doesn't show that they're right.", "quantities": [{"quantity": "log₁₀ of the precursor's uptake on the first surface over that on the second, at 250 °C", "methods_and_checks": ["Plane-wave PAW DFT, on periodic slabs. Learned potentials quenched any glass and proposed the poses and paths, and r²SCAN+rVV10 refined the lowest, so it gives the structures, bond lengths and charges. The other functionals' energies are single points on those structures, with hybrids only where the slab has a gap. A lower pose or path may exist, and only a few sorts of first reaction were searched. Rates are by transition-state theory, with the precursor at 10 Pa, and some vibrations only estimated. They can't exceed the collisions, so methods that reach that limit agree whatever their barriers. The precursor's uptake is how often an empty site gains it for at least a second. Where the bound molecule stays that long, every collision is assumed to count, less any that a calculated saddle before that state turns back. Otherwise it's the collisions times the chance of its likeliest reaction that leaves its central atom there. It has a range where a product can fall back or carry that atom off, or where the whole molecule, if it ignored its neighbours, would fill most sites but leaves within a second, as the further step that uses that state up takes a second or no time. Where r²SCAN+rVV10 has a by-product leave within that second, its calculated exit is the further step, and gives no range. A method that gives a member such a range has no value for it, so the tallies leave it out, and can overstate the agreement. An H that splits off on a metal is assumed not to return. rev-vdW-DF2 and optB88-vdW are close kin, so their agreement shows little. A star marks what is bound to the surface, and ·H a molecule or ligand that has taken up a hydrogen. This method's transition states missed our check against measurements: r²SCAN+rVV10 put 18 of 19, mostly of small molecules on silicon and metals, lower against the gas than experiments do, and was off by 0.38 eV on average (76% of their mean size, or 3.7 decades in a rate at 250 °C), and rev-vdW-DF2 by 0.30 eV (59%). A second check judged r²SCAN+rVV10's mean errors by pass marks that we fixed beforehand. Its measurements are mostly of small molecules, and its desorptions mostly of weakly bound ones, near 200 K. The 55 free-energy barriers to desorption from metals were 22% off, mostly too high, which passes, but is no better than guessing one value for all (rev-vdW-DF2 was 30% off, mostly too low, and misses). Without Au and Ag r²SCAN+rVV10's error is 32%, which would miss. The 31 on bare oxides and graphite were 18% off, which passes (rev-vdW-DF2 was 29% off, and misses). The 20 prefactors of desorption were 1.5 decades off, mostly too high, which only just passes, but is no better than guessing one value for all. The 16 free-energy barriers to a first reaction on metals were 26% off, mostly too low, which misses (rev-vdW-DF2 was 26% off, mostly too low, and misses). The 14 free-energy barriers to a layer's decomposition on metals were 51% off, mostly too high, which misses, and is no better than guessing one value for all (rev-vdW-DF2 was 50% off, and misses). The worst was four times too high, in a perfect layer that left its fragments no free site, and 3 more layers gave no value. The 10 chances that a precursor reacts at a collision were 4.2 decades off, too high in 8, which misses, and is no better than guessing one value for all (rev-vdW-DF2 was 4.0 decades off, too high in 8, and misses). About half of those references are our estimates from the dose that saturates a face, whereas the calculation is for its best site. The 12 chances that H₂ or CH₄ reacts at a collision with a metal were 1.6 decades off, too high in 12, which passes (rev-vdW-DF2 was 1.0 decades off, too high in 10, and passes). The 43 full layers' densities were 27% off, which misses. On metals the outcome was right for 42 of 43 molecules that react on heating, and 18 of 27 that leave whole, which misses. Another 5 of its slowest cases hadn't ended. No rate was checked for a precursor of Mo, Ru or Hf, on a native oxide, or for any precursor on a layer. Such calculations failed our test of whether they predict a measured selectivity. A kinetic rule, which we fixed beforehand, turned their energies into a call of growth on one surface, on the other, or with no selectivity. It was right for 22 of 50 published cases (44%), where always saying “no selectivity” is right for 25. Of the 25 selective cases it got 6 and had 3 backwards, and it called 9 of the other 25 selective. Where all the functionals agreed it was right for 19 of 38. On 24 further cases it got 11, as does that same guess. This tests the slabs, the energies and that rule together, and says nothing of any one energy's accuracy. The simpler comparisons of rates that are given here weren't tested themselves, and neither they nor the methods' agreement should be read as a forecast of whether or where a film grows. Each surface is one small, ideal patch, which is taken to stay as it is. A rate is that of the most reactive site that was found, however scarce, so a face with few such sites can seem as reactive as one with many. Steps, grain boundaries, dirt, later reactions, the precursor's decomposition in the gas and the growth of nuclei are left out, so a ratio of first steps' rates isn't a film's selectivity."], "members": [{"member": "TiN(111), with a full layer of O in the places of the next N, and H on one O in three", "note": "By r²SCAN+rVV10, on oxidised TiN the precursor is taken up by reacting (O–H* + Zr(NMe₂)₄ → O–Zr(NMe₂)₃* + HNMe₂, with further changes of bonds), at about 10^4 s⁻¹. On oxidised TiN DFT didn't search for a barrier on the way to that path's start, so the rate may be too high. On SiO₂ the precursor is taken up by reacting (O–H* + Zr(NMe₂)₄ → O–Zr(NMe₂)₃* + HNMe₂, with further changes of bonds), at about 10^4 s⁻¹. On SiO₂ DFT didn't search for a barrier on the way to that path's start, so the rate may be too high. Its calculated uptake is within tenfold on the two by all 3 methods. It's over 1 s⁻¹ on both by all 3 methods. Its binding on oxidised TiN has these doubts. No bound state of the whole molecule was found, as the poses that DFT relaxed reacted. The search for poses also met a reacted state (Zr(NMe₂)₄ → ZrC₈H₂₄N₄(H₂)*, with what it took from the face in brackets) at about -3.9 eV in r²SCAN+rVV10, below the bound molecule and every product on the surface that is given. No path to it is given, so the molecule may be held more firmly than these values and rates suggest. Its reaction on oxidised TiN has these doubts. Bonds other than its own changed too, and the energies include that. Its reaction on SiO₂ has these doubts. Bonds other than its own changed too, and the energies include that. Our oxidised TiN ends in a closed, ordered layer, in which each O is bonded to three Ti, with no terminal OH or open Ti. In r²SCAN+rVV10 at 250 °C, eight inhibitors reacted 3 to 26 decades more slowly on it than on our amorphous TiO₂, so a real, disordered oxide on TiN may be far more reactive.", "r²SCAN+rVV10": 0.0, "rev-vdW-DF2": 0.0, "optB88-vdW": 0.0}]}, {"quantity": "the precursor's binding energy on the first clean surface less that on the second, in eV, which is negative where the first binds it more strongly", "methods_and_checks": ["Plane-wave PAW DFT, on periodic slabs. Learned potentials quenched any glass and proposed the poses and paths, and r²SCAN+rVV10 refined the lowest, so it gives the structures, bond lengths and charges. The other functionals' energies are single points on those structures, with hybrids only where the slab has a gap. A lower pose or path may exist, and only a few sorts of first reaction were searched. This method's transition states missed our check against measurements: r²SCAN+rVV10 put 18 of 19, mostly of small molecules on silicon and metals, lower against the gas than experiments do, and was off by 0.38 eV on average (76% of their mean size, or 3.7 decades in a rate at 250 °C), and rev-vdW-DF2 by 0.30 eV (59%). A second check judged r²SCAN+rVV10's mean errors by pass marks that we fixed beforehand. Its measurements are mostly of small molecules, and its desorptions mostly of weakly bound ones, near 200 K. The 55 free-energy barriers to desorption from metals were 22% off, mostly too high, which passes, but is no better than guessing one value for all (rev-vdW-DF2 was 30% off, mostly too low, and misses). Without Au and Ag r²SCAN+rVV10's error is 32%, which would miss. The 31 on bare oxides and graphite were 18% off, which passes (rev-vdW-DF2 was 29% off, and misses). The 20 prefactors of desorption were 1.5 decades off, mostly too high, which only just passes, but is no better than guessing one value for all. The 16 free-energy barriers to a first reaction on metals were 26% off, mostly too low, which misses (rev-vdW-DF2 was 26% off, mostly too low, and misses). The 14 free-energy barriers to a layer's decomposition on metals were 51% off, mostly too high, which misses, and is no better than guessing one value for all (rev-vdW-DF2 was 50% off, and misses). The worst was four times too high, in a perfect layer that left its fragments no free site, and 3 more layers gave no value. The 10 chances that a precursor reacts at a collision were 4.2 decades off, too high in 8, which misses, and is no better than guessing one value for all (rev-vdW-DF2 was 4.0 decades off, too high in 8, and misses). About half of those references are our estimates from the dose that saturates a face, whereas the calculation is for its best site. The 12 chances that H₂ or CH₄ reacts at a collision with a metal were 1.6 decades off, too high in 12, which passes (rev-vdW-DF2 was 1.0 decades off, too high in 10, and passes). The 43 full layers' densities were 27% off, which misses. On metals the outcome was right for 42 of 43 molecules that react on heating, and 18 of 27 that leave whole, which misses. Another 5 of its slowest cases hadn't ended. No rate was checked for a precursor of Mo, Ru or Hf, on a native oxide, or for any precursor on a layer. These are calculated steps on ideal slabs, and no forecast of whether or where a film grows, even where the methods agree. A rule that we built on such steps called 22 of 50 published cases of selective deposition rightly (44%), where always saying “no selectivity” gets 25."], "members": []}]}